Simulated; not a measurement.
{"property": "capture of carriers at a defect's level", "host": "α-quartz SiO₂", "formula": "SiO2", "space_group": "P3_221", "defect": "Sn on a site of Si next to an interstitial Li", "symbol": "Sn_Si–Li_i", "level": "(+1/0)", "series": ["Capture at the levels of Sn_Si–Li_i in α-quartz SiO₂", "Capture at the (+1/0) level of Sn_Si in α-quartz SiO₂, alone and with a neighbouring defect", "Capture at the (+1/0) level of Li_i in α-quartz SiO₂, alone and with a neighbouring defect"], "method": "Every value is calculated by DFT, and not measured, in our plane-wave PAW DFT code. Each is under its method's name: the screened hybrid HSE06; DD-r²SCAN, which is r²SCAN with a share of 1/ε∞ = 0.417 of unscreened exact exchange; the middle-range hybrid HISS; or plain r²SCAN, whose gap is too narrow. The cell has 144 sites, on r²SCAN's lattice, with one mean-value k-point and smooth cutoffs centred on 510 eV (HSE06 and HISS) and 540 eV (DD-r²SCAN and r²SCAN). Each charge's start came from a search of many sites, shapes and spins in r²SCAN and HSE06, on an earlier build. HSE06 relaxed those starts. To find two states that a downhill path joins, one charge's structure is then given the other charge and relaxed. Each method relaxed both states at those spins, and followed each along the line through the minima, with closed shells kept unpolarised. Lower electronic states were searched for at both minima's structures, and not at the other points. The points take a looser SCF tolerance than the default, which moved a test's energy by under 0.2 meV. Where the carrier leaves its orbital on the defect, the difference of the two curves is extended as a straight line. Levels have Kumagai and Oba's correction (Phys. Rev. B 89, 195205), and count from that method's own band edges. The ions beyond the cell are added, as a second vibration that a point charge displaces, to the relaxation energies, Huang–Rhys factors, light, barriers and cross-sections. Cross-sections follow Alkauskas, Yan and Van de Walle (Phys. Rev. B 90, 075202), on each method's anharmonic curves. All take HSE06's electron–phonon coupling with the bands within 26 meV of the edge, uncorrected for the cell's charge, and a point charge's Sommerfeld factor at HSE06's harmonic mean mass. That analysis is by our own code. There is no spin–orbit coupling, dispersion term, vibrational entropy or narrowing of the gap by vibrations.", "lab_check": {"result": "This kind missed most of the marks that were set before it was compared with measurements. Only its levels passed. The figures are HSE06's, mostly for Si, Ge and GaN, and no gate oxide or silicon nitride was checked.", "levels": "Passed in HSE06 and DD-r²SCAN, and missed in the other two. 55 of 57 were found, and missed by 0.13 eV on average (10% of the gap), and by up to 0.67. DD-r²SCAN's missed by 0.13, HISS's by 0.18 and r²SCAN's by 0.28. Differences within a host missed by 0.14 eV, which is 90% of their mean size, though those over 0.2 eV had the right sign in 93% of pairs. The only three in oxides (Ga₂O₃ and ZnO) were all about 0.4 eV too shallow (34 to 71% of their depth). HSE06's gaps of GaN and AlN are 8% too narrow, and the other hybrids' 5 to 16% too wide. Oxides' gaps may be further off.", "relaxation_energies": "Missed. 20 were too large by 0.17 eV on average (53% of the measured mean), as an offset and not a factor, and the other hybrids' were larger still. In GaN about 0.07 eV of that comes from how the measured ones are defined. Changes within a host were good to 28%, and those over 0.1 eV had the right sign in 96% of pairs. Ten phonon energies were 37% too low, largely as they leave out the ions beyond the cell.", "light": "Missed. All 16 energies were too low, by 0.45 eV on average (17%; DD-r²SCAN's missed by 12% and HISS's by 11%) and by up to 1.3 in ZnO, though changes over 0.2 eV within a host all had the right sign. Ten widths in GaN were within 11% on average, but their order was unreliable.", "cross_sections": "Missed badly. 30 of 44 got a value. The 16 that release under three times their relaxation energy were off by a median factor of 10, and by up to 10⁵. The other 14 were off by a median factor of about 6,000, and by up to 10¹⁰ or more, nearly all too low, as were all 7 at attractive centres.", "barriers": "Missed. The cross-sections' own had a value for only 11, which missed by 0.02 eV on average, or as much as their size. Of the 16 classical barriers on the curves, 8 were under 0.1 eV, and the rest were 0.12 to 2.3 eV. So a high barrier or a small cross-section here doesn't show that the real capture is slow."}, "known_error": "A random sample, of 69 levels of 25 defects, was repeated in HSE06 in a cell about twice as large, at one k-point. In gaps over 2 eV the levels moved by 0.3% of the gap on average, the relaxation energies by 1.5% of their mean and the barriers by 5% of theirs. In narrower gaps those were 1.3%, 7% and 27%, the last mostly in a few cases. Cross-sections typically moved under twofold, but at worst by over 10⁵ (in Ge). By the later, fuller set of those repeats, about one in nine distances between the minima, and one in seven Huang–Rhys factors, moved by 10% or more. Searching 26 crossings in all coordinates changed their barriers by about 20% of their mean, and lowered 5 by over 0.1 eV. In a small cell, VASP's HSE06 repeated 172 sums of the two relaxation energies to 0.3% of their mean in the wider gaps, and to 0.5% in the narrower. In one more it ended in another electronic state, and was 55% higher. A barrier that rests on an extended curve is rough. Searching 61 defects again, with three times the random moves, found a lower state at 7 of their 183 stable charges (4%).", "definitions": "Q is the mass-weighted distance along the straight line from the higher charge's minimum (x = 0) to the lower's (x = 1). A charge's relaxation energy is its energy at the other's structure above its own minimum. Its phonon energy is from the cell's curvature along Q about that minimum, and its Huang–Rhys factor counts the phonons in its relaxation. A barrier on the curves is the least classical energy at which the two states meet, with the carrier at its band's edge. Tunnelling or a crossing off the line can make a real activation energy far lower, and a repulsive centre's field adds to it. Marcus's is (released − λ)²/4λ, for the mean relaxation energy λ, where the two are within twofold. A capture is inverted if it releases more than the final charge's relaxation energy. Light's energies are vertical ones, between the level and that band's edge. They're given where they lie in the gap and both charges keep the carrier on the defect, and don't show that it glows. A width is at half height, for a Gaussian. It takes one vibration along the line for all those in the cell, and so is narrower than they would give wherever soft and stiff ones both take part. A cross-section is for direct capture by many phonons alone, into one final structure, and is the coefficient over √(3kT/m), with the density-of-states mass. It leaves out capture through excited or hydrogen-like states, other vibrations, Auger capture and light, so a real one can be far larger. The carrier is taken to be in its band, though many oxides trap holes by themselves. A host's atom between the sites, with an empty site beside it, has sometimes just swung aside by about 1 Å, with its bonds whole. A small v is a vacancy.", "notes_with_values_in_HSE06_unless_they_name_another_method": ["Some of these results are doubtful; see the notes after them."], "band_gap_eV": {"HSE06": 7.82, "DD-r²SCAN": 10.58, "HISS": 8.97, "r²SCAN": 6.61}, "level_above_valence_band_eV": {"HSE06": 4.81, "DD-r²SCAN": 6.56, "HISS": 5.67, "r²SCAN": 3.83}, "distance_between_the_minima_u½Å": {"HSE06": 5.9, "DD-r²SCAN": 6.32, "HISS": 6.12, "r²SCAN": 5.95}, "longest_move_of_an_atom_Å": {"HSE06": 0.61, "DD-r²SCAN": 0.65, "HISS": 0.59, "r²SCAN": 0.63}, "part_of_each_relaxation_energy_from_ions_beyond_the_cell_eV": 0.33, "states": [{"charge": 1, "net_spin_μB": 0, "structure_in_HSE06": "One Li lies between the sites, with 4 O at 1.95 to 1.96 Å and 1 Si at 2.56 Å. One Sn lies 0.30 Å from a 4-fold site of Si, with 4 O at 1.88 to 1.95 Å. Those two atoms are 2.82 Å apart.", "relaxation_energy_eV": {"HSE06": 1.96, "DD-r²SCAN": 2.2, "HISS": 2.16, "r²SCAN": 1.86}, "phonon_energy_meV": {"HSE06": 21, "DD-r²SCAN": 22, "HISS": 22, "r²SCAN": 21}, "Huang_Rhys_factor": {"HSE06": 79.0, "DD-r²SCAN": 88.0, "HISS": 87.0, "r²SCAN": 76.0}}, {"charge": 0, "net_spin_μB": 1, "structure_in_HSE06": "One Li lies between the sites, with 4 O at 1.83 to 2.00 Å and 1 Si at 2.59 Å. One Sn lies 0.50 Å from a 4-fold site of Si, with 4 O at 1.97 to 2.11 Å. Those two atoms are 2.90 Å apart.", "relaxation_energy_eV": {"HSE06": 1.72, "DD-r²SCAN": 2.04, "HISS": 1.95, "r²SCAN": 1.66}, "phonon_energy_meV": {"HSE06": 27, "DD-r²SCAN": 28, "HISS": 28, "r²SCAN": 26}, "Huang_Rhys_factor": {"HSE06": 54.0, "DD-r²SCAN": 64.0, "HISS": 61.0, "r²SCAN": 53.0}}], "electron_capture": {"reaction": "Sn_Si–Li_i(+1) + e⁻ → Sn_Si–Li_i(0)", "centre": "attractive", "energy_released_eV": {"HSE06": 3.01, "DD-r²SCAN": 4.02, "HISS": 3.31, "r²SCAN": 2.78}, "barrier_on_the_curves_eV": {"HSE06": "not found, as the level stops moving", "DD-r²SCAN": "not found, as the level stops moving", "HISS": "not found, as the level stops moving", "r²SCAN": "not found, as the level stops moving"}, "Marcus's_barrier_eV": {"HSE06": 0.19, "DD-r²SCAN": 0.43, "HISS": 0.19, "r²SCAN": 0.15}, "emitted_light_eV": {"HSE06": 1.29, "DD-r²SCAN": 1.98, "HISS": 1.36, "r²SCAN": 1.12}, "absorbed_light_that_frees_the_carrier_eV": {"HSE06": 4.97, "DD-r²SCAN": 6.22, "HISS": 5.47, "r²SCAN": 4.65}, "no_cross_section": "The curves give none."}, "hole_capture": {"reaction": "Sn_Si–Li_i(0) + h⁺ → Sn_Si–Li_i(+1)", "centre": "neutral", "energy_released_eV": {"HSE06": 4.81, "DD-r²SCAN": 6.56, "HISS": 5.67, "r²SCAN": 3.83}, "barrier_on_the_curves_eV": {"DD-r²SCAN": "over 2.5", "HISS": "over 2.5"}, "Marcus's_barrier_eV": {"HSE06": 1.2, "DD-r²SCAN": 2.32, "HISS": 1.59, "r²SCAN": 0.6}, "emitted_light_eV": {"HSE06": 2.85, "DD-r²SCAN": 4.36, "HISS": 3.51, "r²SCAN": 1.96}, "its_width_at_0_K_eV": {"HSE06": 0.62, "DD-r²SCAN": 0.64, "HISS": 0.64, "r²SCAN": 0.6}, "absorbed_light_that_frees_the_carrier_eV": {"HSE06": 6.53, "DD-r²SCAN": 8.6, "HISS": 7.62, "r²SCAN": 5.49}, "direct_multiphonon_cross_section_at_300_K_cm²": {"HSE06": "under 1e-24", "DD-r²SCAN": "under 1e-24", "HISS": "under 1e-24", "r²SCAN": 2.5e-21}, "in_HSE06": {"coupling_eV_per_u½Å": 0.0083, "coupling_taken_at": "Sn_Si–Li_i(+1)", "Sommerfeld_factor_at_300_K": 1.0}}, "agreement_between_methods": {"the_level_lies": {"in the gap's upper half": "HSE06, DD-r²SCAN, HISS and r²SCAN"}, "the_electron's_capture_is": {"inverted": "HSE06, DD-r²SCAN, HISS and r²SCAN"}, "the_hole's_capture_is": {"inverted": "HSE06, DD-r²SCAN, HISS and r²SCAN"}, "range_of_λ_among_the_hybrids_as_percent_of_its_mean": 14}, "atoms_in_HSE06": {"orbital_that_takes_the_carrier": "By Löwdin's projections at x = 0.5 and one k-point, which can make like atoms differ, it has 52% on Sn1 (mostly s), 12% on O4 (mostly p), 10% on O2 (mostly p) and 9% on O1 (mostly p), and 1% on the half of the atoms that is furthest from the defect.", "bonds_and_near_distances_that_change_most_Å_from_+1_to_0": ["O4–Sn1 1.950 → 2.112", "O3–Sn1 1.948 → 2.078", "O4–Li1 1.949 → 1.833", "O2–Sn1 1.880 → 1.975", "O3–Li1 1.951 → 1.862", "O1–Sn1 1.880 → 1.965"], "columns": "atom | place at x = 0, in Å from the defect's middle | move to x = 1, in Å | moments at x = 0 and 1, in μB | Bader charges likewise", "nearest_atoms": ["Li1 | 1.41 0.01 -0.01 | -0.04 0.02 -0.05 | 0.00 0.00 | 0.90 0.89", "Sn1 | -1.41 -0.01 0.01 | -0.10 -0.14 0.22 | 0.00 0.47 | 2.61 2.02", "O1 | -2.46 1.36 0.74 | 0.18 0.27 -0.25 | 0.00 0.10 | -1.46 -1.50", "O2 | -2.49 -1.35 -0.73 | -0.04 0.35 -0.50 | 0.00 0.13 | -1.45 -1.49", "O3 | -0.01 0.64 -1.19 | -0.07 -0.04 0.11 | 0.00 0.01 | -1.52 -1.58", "O4 | 0.01 -0.65 1.18 | 0.26 0.07 0.10 | 0.00 0.15 | -1.52 -1.55", "O5 | 2.92 -1.06 -0.64 | 0.00 0.01 -0.03 | 0.00 0.00 | -1.69 -1.69", "O6 | 2.91 1.07 0.65 | 0.01 0.00 0.00 | 0.00 0.00 | -1.69 -1.69", "O7 | -3.11 -1.99 -3.17 | 0.03 -0.20 -0.22 | 0.00 0.01 | -1.67 -1.67"]}, "curves_in_HSE06": {"columns": "x | Q in u½Å | the cell's energy in eV above its own minimum, of Sn_Si–Li_i(+1) | of Sn_Si–Li_i(0). Brackets mark a point that the curve leaves out, as one charge's electrons are changing their state there or before it, and a dash one that wasn't obtained.", "points": ["-0.96 | -5.68 | 2.611 | (3.331)", "-0.74 | -4.35 | 1.424 | 2.426", "-0.52 | -3.05 | 0.638 | 1.888", "-0.29 | -1.71 | 0.180 | 1.605", "0.00 | 0.00 | 0.000 | 1.386", "0.17 | 0.98 | 0.048 | 1.191", "0.33 | 1.97 | 0.181 | 0.912", "0.50 | 2.95 | 0.395 | 0.591", "0.67 | 3.93 | 0.697 | 0.293", "0.83 | 4.92 | 1.103 | 0.079", "1.00 | 5.90 | 1.630 | 0.000", "1.23 | 7.23 | 2.556 | 0.163", "1.43 | 8.44 | 3.614 | 0.606", "1.65 | 9.74 | 4.965 | 1.391", "1.89 | 11.16 | 6.661 | 2.576"]}, "host_crystal": {"primitive_cell_Å": ["4.9192 0.0000 0.0000", "-2.4596 4.2602 0.0000", "0.0000 0.0000 5.4160"], "supercell_matrix": [[-2, 1, 0], [-2, -3, 0], [2, 1, 2]], "nearest_image_Å": 13, "means_over_directions_in_r²SCAN": {"optical_permittivity": 2.4, "static_permittivity": 4.5, "mean_longitudinal_optical_phonon_meV": 124}, "masses_of_one_band_and_valley_in_HSE06": {"electron": {"density_of_states": 0.49, "harmonic_mean": 0.49}, "hole": {"density_of_states": 4.2, "harmonic_mean": 3.0}}}, "notes_on_the_results": {"notes_with_values_in_HSE06_unless_they_name_another_method": ["In HSE06, DD-r²SCAN, HISS and r²SCAN the level stops moving along the line before it reaches the conduction band. An excited state, which an extended curve may follow, or other motions could still take it there, so this doesn't show that electrons are captured slowly.", "In HSE06, DD-r²SCAN and r²SCAN an atom moves by over 0.6 Å, so one straight vibration describes the change only roughly.", "In DD-r²SCAN the curves leave out one or more points at or between the minima, from where the energy or slope breaks from their trend, so barriers beyond that are less sure.", "A level that involves a strongly relaxed state can depend on the cell. "]}, "run_times": ["HSE06 relaxation and search for lower electronic states in our DFT code, 3 runs (145 atoms): 17 to 23 s each on one H100.", "HSE06 in our DFT code: both charges' relaxations, the points of both curves, and the searches for lower electronic states (145 atoms): 134 s on one H100.", "HSE06 relaxation of the perfect supercell, and band edges in the primitive cell, in our DFT code (144 atoms): 15 s on one H200.", "HSE06 electron–phonon couplings with the band edges in our DFT code (145 atoms): 111 s on one H100.", "DD-r²SCAN in our DFT code: both charges' relaxations, the points of both curves, and the searches for lower electronic states (145 atoms): 188 s on one H100.", "DD-r²SCAN relaxation of the perfect supercell, and band edges in the primitive cell, in our DFT code (144 atoms): 14 s on one H200.", "HISS in our DFT code: both charges' relaxations, the points of both curves, and the searches for lower electronic states (145 atoms): 191 s on one H100.", "HISS relaxation of the perfect supercell, and band edges in the primitive cell, in our DFT code (144 atoms): 24 s on one H200.", "r²SCAN in our DFT code: both charges' relaxations, the points of both curves, and the searches for lower electronic states (145 atoms): 545 s on 32 vCPUs (Intel Xeon 6975P-C).", "r²SCAN relaxation of the perfect supercell, and band edges in the primitive cell, in our DFT code (144 atoms): 10 s on 32 vCPUs (AMD EPYC)."]}